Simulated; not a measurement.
{"material": "P-3m1 TiTe₂(0001) on P-3m1 Sb₂Te(0001)", "family": "joints between two conductors", "design": {"substrate": "Sb2Te", "film": "TiTe2", "fit": 1}, "method": "One abrupt interface between two stoichiometric slabs in vacuum, at 0 K, with the film strained to the substrate. Indices are on the axes of each space group's standard setting. Each crystal was relaxed beforehand in r²SCAN+rVV10 in VASP. The learned potential PET-MAD ranked its faces and endings, and with D3 chose the arrangement, and but for magnetic metals and some other magnets set the film's thinning and inner displacements and each slab's far face, which DFT holds as they are. r²SCAN+rVV10 in our DFT code (PAW, 480 eV, dipole correction) relaxed up to 6 Å on each side of the interface, and the same atoms of each slab alone, for up to three pairs of endings. The values are those of the pair with the highest work of separation less the cost of its two cuts, which is the potential's less what the bare slabs gain in DFT.", "check_against_measurements": {"summary": "The works were compared with published values for 30 pairs. The 6 pairs of solid elements, whose values rest on estimated surface energies, were 0.27 J/m² off (root mean square), but the 24 of a metal on a carbide, nitride or boride, mostly measured as liquid drops and then raised by 28% (the median by which the solid metals' calculated surface energies exceed their liquids' measured surface tensions), were 1.3 J/m² too high on average, and their differences hardly beat predicting none (1.15 against 1.26 J/m²). The work functions of 41 faces, nearly all of elements, were 0.31 eV off, and 0.11 eV too low on average. Works between other compounds, and the distance, are unchecked. About a fifth of the library was added after this comparison: most of its magnets, ordered alloys and semimetals, every crystal of over 24 atoms, and those with Pr, Nd or a noble gas.", "properties": {"work of separation": {"bar": "missed, with an error in a change of 1.18 J/m², against a bar of 0.45 and 1.44 for predicting no change", "least_change_taken_as_resolved": "1.45 J/m²"}, "contact potential": {"bar": "missed, with an error in a change of 0.41 eV, against a bar of 0.30 and 0.82 for predicting no change", "least_change_taken_as_resolved": "0.45 eV"}}}, "warnings": ["Nothing tests how far the two crystals would react in time, or whether this interface could be grown. Other faces, endings or oxygen contents can give very different values."], "caution": "Some of these results are doubtful; see the notes after them.", "substrate": {"formula": "Sb2Te", "space_group": "P-3m1", "lattice_lengths_A": [4.316, 4.316, 17.768], "face": "(0001)", "cells_in_the_ending": 1, "outer_planes_before_relaxing": "Sb, Sb at 1.5 Å", "on_the_relaxed_bare_face": "each element's outermost atom lies at a depth of 0.0 Å for Sb and 7.9 Å for Te", "bare_work_function_eV": 4.35}, "film": {"formula": "TiTe2", "space_group": "P-3m1", "lattice_lengths_A": [3.782, 3.782, 6.66], "face": "(0001)", "cells_in_the_ending": 1, "outer_planes_before_relaxing": "Te, Ti at 1.7 Å", "on_the_relaxed_bare_face": "each element's outermost atom lies at a depth of 0.0 Å for Te and 1.7 Å for Ti", "note": "The lattice lengths are the unstrained crystal's, and the bare levels the strained film's.", "bare_work_function_eV": 4.98}, "fit": "4 cells of TiTe₂(0001) on 3 of Sb₂Te(0001), with [2-1-10] along [1-100], in 48.4 Å² and 51 atoms; the film is strained by −1.2% and −1.2% in the plane and +1.5% along its normal", "values": {"work_of_separation_J_per_m2": 0.3, "shortest_distance_across_A": 3.53, "contact_potential_eV": 0.63}, "standard_errors": {"contact_potential_eV": 0.07}, "definitions": {"work_of_separation_J_per_m2": "The energy to part the interface into two relaxed slabs, with the film still strained.", "shortest_distance_across_A": "The shortest distance between an atom of the substrate and one of the film.", "contact_potential_eV": "The film's work function less the substrate's, on the bare faces that join.", "standard_errors": "Rough allowances for tied endings, a field in a slab, charge in r²SCAN's bands or a semimetal's gap on the k-mesh. They aren't statistical, and leave out the method's own error."}, "search": ["the learned potential PET-MAD, with D3's dispersion, relaxed 32 placings of 2 pairs of endings, and has a work of separation of 0.38 J/m² for this one", "Sb₂Te ends, before relaxing and in one cell of its face, in Sb, Sb at 1.5 Å", "TiTe₂ ends, before relaxing and in one cell of its face, in Te, Ti at 1.7 Å"], "other_endings": ["in the same DFT with Sb₂Te ending in Te, Sb at 1.7 Å, which ranks 0.03 J/m² behind: contact potential +0.58 eV and work of separation 0.28 J/m², with a bare work function of 4.40 eV for Sb₂Te and Te–Te nearest across (its joined cell's furthest atom, of Te, moved 0.10 Å)"], "bonding": "shortest distance across 3.53 Å (Te–Sb, the film's atom first); contacts within 1.17 times their covalent radii and 0.7 Å of both atoms' shortest: none", "structure": {"cell_A": [[0.0, 7.475, 0.0], [-6.474, -3.738, 0.0], [0.0, 0.0, 43.2]], "symbols": "Te Sb Te Sb Te Sb Sb Sb Sb Te Sb Te Sb Te Sb Sb Sb Sb Te Sb Te Sb Te Sb Sb Sb Sb Te Ti Te Te Ti Te Te Ti Te Te Ti Te Te Ti Te Te Ti Te Te Ti Te Te Ti Te", "substrate_atoms": 27, "positions_from_the_learned_potential_A": [[-4.32, 2.49, 7.37], [-2.15, 1.25, 9.05], [-4.32, 0.0, 11.01], [-4.32, 2.49, 12.93], [-2.16, 1.25, 14.62], [-4.32, 0.0, 17.17], [-4.31, 2.49, 18.69], [-2.16, 1.24, 21.01], [-4.31, -0.05, 22.5], [-6.47, -1.24, 7.37], [-4.31, -2.49, 9.05], [-6.47, -3.74, 11.01], [0.0, 2.49, 12.93], [-4.32, -2.49, 14.62], [0.0, 0.0, 17.17], [-6.47, -1.24, 18.69], [-4.3, 4.99, 20.9], [-6.42, 3.77, 22.49], [-2.16, -1.24, 7.37], [-6.47, 1.25, 9.05], [-2.16, 3.74, 11.01], [-2.16, 6.23, 12.93], [-6.47, 1.25, 14.62], [-2.16, 3.74, 17.17], [-2.16, -1.25, 18.69], [-0.0, 4.98, 21.02], [-2.21, 3.76, 22.5], [-6.35, -2.42, 35.83], [-2.03, 1.31, 34.1], [-0.95, 3.19, 32.38], [-6.35, -2.41, 29.19], [-2.04, 1.32, 27.47], [-0.93, 3.17, 25.75], [-6.35, 1.32, 35.83], [-2.03, 5.05, 34.1], [-0.95, -0.54, 32.38], [-6.35, 1.32, 29.18], [-2.05, 5.03, 27.48], [-0.99, 6.9, 25.77], [-3.11, -0.55, 35.83], [-5.26, -0.56, 34.1], [-4.19, 1.32, 32.38], [-3.11, -0.55, 29.19], [-5.25, -0.56, 27.47], [-4.2, 1.36, 25.75], [-3.11, 3.19, 35.83], [-5.26, 3.18, 34.1], [-4.19, -2.41, 32.38], [-3.12, 3.18, 29.2], [-5.29, 3.2, 27.47], [-4.2, -2.42, 25.72]], "relaxed_positions_A": [[-4.32, 2.49, 7.37], [-2.15, 1.25, 9.05], [-4.32, 0.0, 11.01], [-4.32, 2.49, 12.93], [-2.16, 1.25, 14.62], [-4.32, 0.0, 17.17], [-4.31, 2.49, 18.69], [-2.16, 1.24, 21.04], [-4.31, -0.07, 22.51], [-6.47, -1.24, 7.37], [-4.31, -2.49, 9.05], [-6.47, -3.74, 11.01], [0.0, 2.49, 12.93], [-4.32, -2.49, 14.62], [0.0, 0.0, 17.17], [-6.47, -1.25, 18.69], [-4.31, 4.98, 20.89], [-6.41, 3.78, 22.49], [-2.16, -1.24, 7.37], [-6.47, 1.25, 9.05], [-2.16, 3.74, 11.01], [-2.16, 6.23, 12.93], [-6.47, 1.25, 14.62], [-2.16, 3.74, 17.17], [-2.16, -1.25, 18.69], [0.0, 4.98, 21.05], [-2.22, 3.76, 22.51], [-6.34, -2.4, 35.94], [-2.03, 1.32, 34.21], [-0.95, 3.21, 32.48], [-6.36, -2.41, 29.22], [-2.04, 1.32, 27.5], [-0.93, 3.17, 25.79], [-6.34, 1.33, 35.94], [-2.03, 5.06, 34.21], [-0.95, -0.53, 32.48], [-6.36, 1.32, 29.21], [-2.05, 5.04, 27.51], [-0.99, 6.9, 25.8], [-3.11, -0.54, 35.94], [-5.26, -0.55, 34.21], [-4.18, 1.34, 32.48], [-3.11, -0.56, 29.22], [-5.26, -0.55, 27.51], [-4.2, 1.34, 25.79], [-3.11, 3.2, 35.94], [-5.26, 3.19, 34.21], [-4.18, -2.4, 32.48], [-3.12, 3.18, 29.22], [-5.29, 3.19, 27.51], [-4.2, -2.42, 25.76]], "largest_force_eV_per_A": 0.021}, "notes_on_the_results": {"warnings": ["Sb₂Te has few states at its Fermi level, which its faces, strain or doping can therefore move, and it's calculated without spin–orbit coupling. On this k-mesh its slab shows a gap of 0.13 eV, within which that level is unsure, and the standard errors allow half of it."]}, "run_times": ["structure search with the learned potential PET-MAD and D3 (51 atoms): 73 s on 16 vCPUs (AMD EPYC).", "r²SCAN+rVV10 relaxation of a slab in our DFT code, 5 runs (24 to 51 atoms): 37 to 105 s each on 16 vCPUs (AMD EPYC, Intel Xeon).", "r²SCAN+rVV10 single point of a slab in our DFT code, 5 runs (24 to 51 atoms): 68 to 259 s each on 16 vCPUs (AMD EPYC, Intel Xeon)."]}